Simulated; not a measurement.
{"property": "core-level binding energies and their shifts (XPS)", "surface": "bare RuAl(110)", "species": "GaCl3 (gallium trichloride), after a reaction on the surface. It is split into ClGa (bonded to the surface's Ru) and 2 × Cl (bonded to the surface's Al and Ru). Within the adsorbate 2 Ga–Cl bonds opened.", "structure_from": "r²SCAN+rVV10 in our DFT code relaxed it, after a search with a learned potential. That search was for the whole adsorbate and met this product on the way, so other products may lie lower, and the barrier to it wasn't calculated. In that functional it lies at -3.94 eV from the clean slab and the free adsorbate.", "series": ["Core levels of the products of the adsorption of compounds of Ga on bare RuAl(110), changing the ligands", "Core levels of the products of the adsorption of the compounds MCl3 on bare RuAl(110), changing the central atom M", "Core levels of the products of the adsorption of GaCl3 on bare silicides and aluminides, changing the compound"], "slab": "The slab was cut from the bulk crystal, with 4 atomic layers. The lowest 2 are held at the bulk's places. Here its cell has 32 Ru, 32 Al, Ga and 3 Cl in all, on 1.00 nm², which makes 1.00 of the added species per nm².", "definition": "A binding energy is the energy that takes one electron out of that atom's core shell, with the other electrons relaxed and the nuclei held, as in the main line of an X-ray photoelectron spectrum (XPS). It counts from the Fermi level. For a shift from a gas, the clean face's work function is added. A shift is this line less the other, so that a positive one is a higher binding energy. Its initial-state part is the change in the depth of the shell's Kohn–Sham level without a hole, and its final-state part is the rest, which is negative where the hole is better screened. Satellites, multiplets and vibrations are left out.", "method": "Plane-wave PAW DFT in VASP 6.6.1, in r²SCAN, RPBE and PBEsol, all on that one structure, with a cutoff of 450 eV, real-space projectors, Gaussian smearing of 0.15 eV, a Γ-centred 3×3 mesh, and the Coulomb kernel cut off across the vacuum. The PAW files are Ru, Al_GW, Ga_d and Cl_GW. Each energy is the difference of two self-consistent total energies, with and without the hole (ΔSCF). The hole is spherical and has no spin, and the rest of the core is frozen. The runs have no spin. The electron goes to the Fermi level. Our own classical correction, for a charge and its mirror image with the calculated dipole, takes out the repulsion of the hole's periodic images. Charges are Bader's, from critic2, and count the hole's own. They're only a rough guide to a shift, since a hole makes its atom's basin swell, and the border between two atoms of one element moves easily. So a species' gain of Bader electrons overstates what the hole draws from the slab, most of all where its atom is bonded to the surface. A bond here is a distance within about 0.4 Å of the sum of two covalent radii.", "scale": "The calculation gives only differences, so each functional is made to match one measured line of each element, which no shift depends on: Ga 2p3/2 at 1116.4 eV from the Fermi level in gallium (as given by the X-Ray Data Booklet); Cl 2p3/2 at 207.39 eV in HCl gas (as given by Beach, 1985); Ru 3d5/2 at 280 eV from the Fermi level in ruthenium (as given by the X-Ray Data Booklet); Al 2p3/2 at 72.7 eV from the Fermi level in aluminium (as given by Preobrajenski et al., 2021).", "known_errors": "Our lab check was on faces of metals, clean and with atoms or small molecules. r²SCAN missed 19 measured shifts of the substrate's own top atoms by 0.07 eV on average, or 20% of their mean size (RPBE by 0.06 eV and PBEsol by 0.06 eV), and by 0.1 at most, and had the right sign in 15 of the 15 of 0.2 eV or more. It missed 34 binding energies by 0.20 eV on average, or 0.05% (RPBE by 0.26 eV and PBEsol by 0.27 eV), and by 0.7 at most. In a change of those from one species or surface to another it missed by 0.29 eV, or 23% of the changes' mean size. That met our own marks. It had no case like this one, with such a species on this sort of substrate, so these values' errors may be larger. The scale of Ga, Ru and Al is set in a metallic crystal, and carries over to other materials less well. On such scales r²SCAN's binding energies of gases were off from measurements by -0.1 to +0.1 eV for Sn, -1.2 to -0.3 eV for Ti, -1.1 to -0.3 eV for Cr, +0.3 to +0.4 eV for Fe and +0.2 to +0.9 eV for Co (at most 0.3%), and no other element was tested. A distance between such a line and another element's has that error too, and shifts between like compounds should be surer. On the molecules by which we chose the PAW files, r²SCAN's shifts differed on average from those of all-electron PySCF, whose whole core relaxes, by 0.04 eV for Ga (2%; 4 molecules; 0.29 eV in the final-state part alone), 0.09 eV for Cl (3%; 7 molecules; 0.03 eV in the final-state part alone), 0.34 eV for Ru (5%; 3 molecules; 0.07 eV in the final-state part alone) and 0.15 eV for Al (6%; 6 molecules; 0.09 eV in the final-state part alone). In tests on Al, Cu or Ru, a line moved by 0.02 eV on average and 0.07 at most with the holes twice as far apart, at the same coverage (6 holes, in PBEsol); by 0.01 eV on average and 0.02 at most with a finer k-mesh (6 holes, in PBEsol); by 0.04 eV on average and 0.14 at most with a cutoff of 600 eV and exact projectors (6 holes, in r²SCAN). At the top of a tall species the holes' distance moved one by 0.11 eV. No thicker slab of a metal was tested. No shift of a surface species from a free molecule was checked against measurements, and such a one also has the error of the face's vacuum level. The lines are for this coverage, and include the field of the species in the other cells. In three PBEsol tests outside metals, a quarter of the coverage moved a line by 0.14 to 0.37 eV, or 14 to 27% of the species' change to the vacuum level. A line also depends on its structure: bonds 0.02 Å shorter moved one molecule's Hf 4f by 0.22 eV.", "substrate": {"about": "Its own lines are of a hole in a supercell of 128 atoms of the bulk crystal, at the slab's calculated lattice. The scales' crystals have lattices of their own, so even a pure metal's line can differ a little from the one that sets its scale.", "binding_energy_eV": {"Ru 3d5/2": {"r²SCAN": 278.67, "RPBE": 278.71, "PBEsol": 278.68}, "Al 2p3/2": {"r²SCAN": 71.62, "RPBE": 71.71, "PBEsol": 71.67}}, "clean_face's_work_function_eV": {"r²SCAN": 4.75, "RPBE": 4.58, "PBEsol": 4.8}, "work_function_with_the_species_in_r²SCAN_eV": 5.33}, "lines": [{"line": "Ga 2p3/2", "atom": "Ga1", "which_is": "Ga in ClGa, bonded to Cl, and to 2 Ru of the surface", "atoms_like_it_with_itself": 1, "bond_lengths_ang": {"Cl": [2.13], "surface Ru": [2.38, 2.51]}, "height_over_the_clean_face's_outermost_heavy_atom_ang": 2.0, "binding_energy_eV": {"r²SCAN": 1116.45, "RPBE": 1116.45, "PBEsol": 1116.43}, "in_r²SCAN": {"bader_charge_without_and_with_the_hole_e": [0.68, 0.58], "species'_gain_of_bader_electrons_with_the_hole": 1.07, "correction_for_the_hole's_images_already_included_eV": 0.0}}, {"line": "Cl 2p3/2", "atom": "Cl2", "which_is": "Cl, bonded to Al and 2 Ru of the surface", "atoms_like_it_with_itself": 2, "bond_lengths_ang": {"surface Al": [2.41], "surface Ru": [2.46, 2.49]}, "height_over_the_clean_face's_outermost_heavy_atom_ang": 1.9, "binding_energy_eV": {"r²SCAN": 198.87, "RPBE": 198.92, "PBEsol": 198.98}, "in_r²SCAN": {"bader_charge_without_and_with_the_hole_e": [-0.63, -0.11], "species'_gain_of_bader_electrons_with_the_hole": 0.57, "correction_for_the_hole's_images_already_included_eV": -0.01}}, {"line": "Cl 2p3/2", "atom": "Cl3", "which_is": "Cl in ClGa, bonded to Ga", "atoms_like_it_with_itself": 1, "bond_lengths_ang": {"Ga": [2.13]}, "height_over_the_clean_face's_outermost_heavy_atom_ang": 4.1, "doubt": "The hole draws much of an electron from the slab, although it lies over 4 Å above the surface. That state may be weak in a spectrum, whose main line would then lie higher.", "binding_energy_eV": {"r²SCAN": 198.32, "RPBE": 198.39, "PBEsol": 198.38}, "in_r²SCAN": {"bader_charge_without_and_with_the_hole_e": [-0.55, 0.05], "species'_gain_of_bader_electrons_with_the_hole": 0.8, "correction_for_the_hole's_images_already_included_eV": -0.13}}, {"line": "Ru 3d5/2", "atom": "Ru4", "which_is": "surface Ru bonded to 6 Al and 4 Ru, and to Cl and Ga of the species", "atoms_like_it_with_itself": 1, "bond_lengths_ang": {"Al": [2.57, 2.57, 2.59, 2.65, 2.68, 2.7], "Ru": [2.88, 3.04, 3.1, 3.13], "species Cl": [2.47], "species Ga": [2.51]}, "height_over_the_clean_face's_outermost_heavy_atom_ang": 0.2, "binding_energy_eV": {"r²SCAN": 278.8, "RPBE": 278.82, "PBEsol": 278.81}, "shifts": [{"from": "the substrate's own line", "eV": {"r²SCAN": 0.14, "RPBE": 0.11, "PBEsol": 0.12}, "initial-state_part_in_r²SCAN_eV": 0.18, "final-state_part_in_r²SCAN_eV": -0.04}], "in_r²SCAN": {"bader_charge_without_and_with_the_hole_e": [-1.53, -1.4], "correction_for_the_hole's_images_already_included_eV": 0.0}}, {"line": "Al 2p3/2", "atom": "Al5", "which_is": "surface Al bonded to 6 Ru and 3 Al, and to Cl of the species", "atoms_like_it_with_itself": 2, "bond_lengths_ang": {"Ru": [2.53, 2.55, 2.55, 2.56, 2.67, 2.68], "Al": [2.89, 2.98, 3.0], "species Cl": [2.39]}, "height_over_the_clean_face's_outermost_heavy_atom_ang": 0.0, "binding_energy_eV": {"r²SCAN": 72.28, "RPBE": 72.34, "PBEsol": 72.31}, "shifts": [{"from": "the substrate's own line", "eV": {"r²SCAN": 0.66, "RPBE": 0.63, "PBEsol": 0.64}, "initial-state_part_in_r²SCAN_eV": 0.79, "final-state_part_in_r²SCAN_eV": -0.13}], "in_r²SCAN": {"bader_charge_without_and_with_the_hole_e": [1.89, 0.59], "range_of_the_like_atoms'_initial-state_shifts_from_this_one_eV": [0.0, 0.19], "correction_for_the_hole's_images_already_included_eV": 0.0}}, {"line": "Ru 3d5/2", "atom": "Ru6", "which_is": "surface Ru bonded to 6 Al and 4 Ru, and to Ga of the species", "atoms_like_it_with_itself": 1, "bond_lengths_ang": {"Al": [2.53, 2.56, 2.57, 2.59, 2.61, 2.61], "Ru": [2.86, 2.96, 3.01, 3.13], "species Ga": [2.38]}, "height_over_the_clean_face's_outermost_heavy_atom_ang": 0.0, "binding_energy_eV": {"r²SCAN": 278.67, "RPBE": 278.7, "PBEsol": 278.68}, "shifts": [{"from": "the substrate's own line", "eV": {"r²SCAN": 0.01, "RPBE": 0.0, "PBEsol": 0.0}, "initial-state_part_in_r²SCAN_eV": 0.03, "final-state_part_in_r²SCAN_eV": -0.02}], "in_r²SCAN": {"bader_charge_without_and_with_the_hole_e": [-1.91, -1.75], "correction_for_the_hole's_images_already_included_eV": 0.0}}, {"line": "Ru 3d5/2", "atom": "Ru7", "which_is": "surface Ru bonded to 6 Al and 4 Ru, and to Cl of the species", "atoms_like_it_with_itself": 3, "bond_lengths_ang": {"Al": [2.51, 2.58, 2.6, 2.6, 2.64, 2.67], "Ru": [2.91, 3.0, 3.01, 3.03], "species Cl": [2.49]}, "height_over_the_clean_face's_outermost_heavy_atom_ang": 0.1, "binding_energy_eV": {"r²SCAN": 278.64, "RPBE": 278.68, "PBEsol": 278.67}, "shifts": [{"from": "the substrate's own line", "eV": {"r²SCAN": -0.02, "RPBE": -0.03, "PBEsol": -0.01}, "initial-state_part_in_r²SCAN_eV": 0.12, "final-state_part_in_r²SCAN_eV": -0.14}], "in_r²SCAN": {"bader_charge_without_and_with_the_hole_e": [-1.53, -1.39], "correction_for_the_hole's_images_already_included_eV": 0.0}}], "agreement_of_the_functionals": {"shifts_whose_sign_they_agree_on": 2, "shifts_whose_sign_they_disagree_on": 0, "other_shifts_within_0.1_eV_of_zero_in_one_or_more": 2, "their_mean_span": "0.02 eV, or 9% of the shifts' mean size"}, "clean_face's_top_atoms'_binding_energies_in_r²SCAN_eV": ["Ru bonded to 6 Al and 4 Ru, 0.0 Å deep: 278.53", "Al bonded to 6 Ru and 4 Al, 0.0 Å deep: 71.71", "Al bonded to 8 Ru and 6 Al, 2.1 Å deep: 71.68", "Ru bonded to 8 Al and 6 Ru, 2.1 Å deep: 278.81"], "structure": {"about": "In Å, with z along the outward normal. The atoms with lines are numbered, and the rest of the species and the slab's nearest atoms follow.", "cell_ang": [[11.907, 0.0, 0.0], [-5.954, 8.42, 0.0], [0.0, 0.0, 21.0]], "atoms": ["Ga1 0.00 0.00 0.00", "Cl2 0.22 3.53 -0.06", "Cl3 0.18 0.03 2.12", "Ru4 1.74 0.03 -1.80", "Al5 3.16 2.30 -1.97", "Ru6 -1.39 0.04 -1.94", "Ru7 -1.27 4.33 -1.89", "Cl 3.24 0.89 -0.03", "Al 0.16 2.08 -1.99", "Ru 1.64 4.34 -1.90", "Ru 4.62 0.06 -1.91", "Al -2.78 6.33 -2.00", "Ru 4.66 4.33 -1.99", "Al -2.84 -2.04 -1.96", "Ru 1.66 2.19 -4.02", "Ru 4.64 2.19 -4.04", "Al 0.21 -2.02 -1.99", "Al -2.77 2.20 -1.92", "Al 0.18 4.31 -4.02", "Al -2.81 0.08 -4.10", "Al 0.18 6.48 -2.01", "Al 0.19 0.07 -4.01", "Al -2.79 4.30 -4.05", "Al 3.16 0.08 -4.03", "Ru -4.25 0.10 -2.00", "Al 3.14 4.29 -4.06", "Ru -1.31 -2.04 -4.05", "Al 6.13 2.18 -1.96", "Ru -1.30 6.40 -4.06", "Ru -1.30 2.19 -4.04", "Ru -4.28 4.27 -1.97", "Ru 1.66 -2.02 -4.05"]}, "run_times": ["the ground state of a slab in VASP, in PBEsol and then RPBE and then r²SCAN (68 atoms): 1,174 s on 16 vCPUs (AMD EPYC).", "a core hole of a slab in VASP, in PBEsol and then RPBE and then r²SCAN, 7 runs (68 atoms): 692 to 1,228 s each on 16 vCPUs (AMD EPYC, Intel Xeon)."]}